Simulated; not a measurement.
{"formula": "Mg2MnO2(BO3)", "space_group": "Pbam", "property": "band gap", "method": {"name": "HSE06, without phonons or spin–orbit coupling", "program": "dft", "known_error": "In our tests on 44 magnetic insulators of 3d metals, HSE06 missed the measured gap, mostly an edge of absorption, by 0.7 eV on average, and was usually too wide."}, "notes": ["Whether the gap is direct is judged in the zone of the magnetic cell, which is twice as large as the crystal's primitive cell and folds its bands.", "Excitations within a partly filled d shell can absorb light far below this gap.", "The remaining notes are on the crystal's structure and ground state.", "r²SCAN+U can choose the wrong magnetic order, or give one to a crystal that really has none."], "values": {"band_gap_eV": 2.92, "gap_type": "direct", "least_direct_gap_eV": 2.92, "sizes_of_the_largest_moments_within_atomic_spheres_μB": {"Mn": 3.33}}, "structure": {"cell": {"a": 9.148, "b": 12.634, "c": 2.953}, "sites": [["Mg", "2a", 0, 0, 0], ["Mg", "2d", 0, 0.5, 0.5], ["Mg", "4g", 0.006, 0.2798, 0], ["Mn", "4h", 0.2424, 0.115, 0.5], ["B", "4h", 0.2198, 0.8598, 0.5], ["O", "4g", 0.1136, 0.1422, 0], ["O", "4g", 0.1184, 0.5787, 0], ["O", "4h", 0.1286, 0.3579, 0.5], ["O", "4h", 0.1411, 0.7662, 0.5], ["O", "4h", 0.1442, 0.954, 0.5]], "relaxed_in": "r²SCAN+U (U = 1.7 eV on Mn)", "starting_structure": "a guess, made by putting other elements into another crystal's structure, and relaxing or resizing it with learned potentials"}, "ground_state": {"method": "r²SCAN+U", "program": "dft", "energy_above_hull_meV_per_atom": 0, "band_gap_eV": 1.39, "magnetic_order": "antiferromagnetic"}, "run_times": {"this_property": ["HSE06 single point with band energies (72 atoms, 8 k-points, bands at 4 k-points, spin-polarised): 1.9 min on 32 vCPUs (AMD EPYC)."]}}